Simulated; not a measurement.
{"material": "amorphous In₀.₇Hf₀.₃O₁.₆₅ on 4H-SiC", "family": "amorphous insulators on GaN and silicon carbide", "design": {"channel": "4H-SiC", "host": "In", "guest": "Hf", "share": 0.3, "nitrogen": 0}, "what": "one cell of amorphous In₀.₇Hf₀.₃O₁.₆₅", "formula": "Hf12In28O66", "method": "Quenched from the melt with the learned potential PET-MAD, which also gave the vibrations, and relaxed with its cell in r²SCAN (our DFT code). The gap with vibrations is from one snapshot, so its difference from the gap at rest is noisy. A gap is at Γ. It passes over one filled level for every 20 anions, and up to as many empty ones that are spread over fewer than ten atoms. The optical permittivity is from r²SCAN in VASP.", "check_against_measurements": {"summary": "Barriers for holes were compared with 18 photoemission values from three groups, mostly of simple oxides on GaN. A change of insulator within one group's values was 0.63 eV off, against 1.03 eV for predicting no change, but among the metal oxides alone it was hardly better than predicting no change. Barriers for electrons failed the same check (1.6 eV off, no better than no change), and oxynitrides, the interface's own dipole and the other properties are unchecked.", "properties": {"barrier for holes": {"bar": "missed, with an error in a change of 0.63 eV, where 0.5 was allowed and predicting no change gives 1.03", "least_change_taken_as_resolved": "0.65 eV"}}, "failed": {"barrier for electrons": "an error in a change of 1.63 eV, against a bar of 0.50 and 1.60 for predicting no change"}}, "known_limit": "Against 12 measured cases on GaN and SiC, ten of this method's conduction edges were within about 0.8 eV, as often high as low. MgO's was about 3 eV too low, and that of an oxide of Al and Ti 1.5 eV too high. So a change in the barrier for electrons between insulators was no better than predicting none.", "caveats": ["By our own rule, a cell is partly crystallised if its cations' strongest Bragg peak is over half a perfect crystal's. Glassy ones have 0.15 to 0.4 of it, and some lie between.", "The hybrid's gaps of these glasses can miss those of real films by about 2 eV either way. Silica's is 9.9 eV against a measured 8.9 (Afanas'ev and Stesmans, 2000), and MgO's barriers on GaN are 2.3 eV for holes and 0.1 for electrons, against a measured 1.2 and 2.8 (Supardan and colleagues, 2019)."], "quench_ps": 13.8, "partly_crystallised": false, "density_g_cm3": 7.069, "optical_permittivity_zz": 4.054, "gap_ev": {"r2scan": 2.143, "hse06": 3.123, "dielectric_dependent_pbe0": 3.825, "dielectric_dependent_pbe0_with_vibrations": 3.61}, "cations": {"Hf": {"anions_around": 6.0, "median_bond_angstrom": 2.079}, "In": {"anions_around": 5.143, "median_bond_angstrom": 2.135}}, "largest_force_left_ev_angstrom": 0.029, "structure_from_learned_potential": {"lattice_angstrom": [[11.48, 0.0, 0.0], [0.0, 11.48, 0.0], [0.0, 0.0, 11.48]], "sites_fractional": [["O", 0.6829, 0.2434, 0.6131], ["In", 0.7172, 0.6299, 0.5151], ["O", 0.5342, 0.3227, 0.1484], ["O", 0.9784, 0.3987, 0.1429], ["Hf", 0.3789, 0.5839, 0.2443], ["Hf", 0.1918, 0.4646, 0.4216], ["Hf", 0.4272, 0.5659, 0.5263], ["In", 0.1529, 0.4688, 0.7691], ["In", 0.8331, 0.8966, 0.6513], ["In", 0.1391, 0.7251, 0.6237], ["O", 0.5405, 0.6005, 0.1779], ["O", 0.319, 0.711, 0.1331], ["O", 0.7223, 0.2203, 0.8482], ["O", 0.1629, 0.4131, 0.5851], ["O", 0.7187, 0.3457, 0.3403], ["O", 0.3563, 0.1485, 0.2316], ["O", 0.7805, 0.7179, 0.6604], ["In", 0.6375, 0.1016, 0.7243], ["O", 0.3651, 0.4575, 0.374], ["O", 0.8163, 0.8272, 0.1892], ["O", 0.2208, 0.5744, 0.9205], ["O", 0.6509, 0.0745, 0.2704], ["O", 0.9548, 0.2146, 0.8806], ["In", 0.1979, 0.02, 0.1644], ["O", 0.7472, 0.3436, 0.0752], ["O", 0.1985, 0.381, 0.2024], ["O", 0.5096, 0.6713, 0.6298], ["O", 0.358, 0.4839, 0.085], ["O", 0.0444, 0.5881, 0.691], ["O", 0.0297, 0.8313, 0.309], ["O", 0.452, 0.9949, 0.3682], ["O", 0.1938, 0.8608, 0.5169], ["In", 0.8974, 0.6415, 0.7764], ["In", 0.9322, 0.5454, 0.2531], ["In", 0.9426, 0.8094, 0.0657], ["In", 0.4256, 0.8072, 0.0235], ["O", 0.3377, 0.4812, 0.7506], ["O", 0.688, 0.779, 0.3952], ["O", 0.2017, 0.6056, 0.3005], ["In", 0.7675, 0.2049, 0.2161], ["O", 0.2567, 0.8889, 0.2877], ["In", 0.0973, 0.8653, 0.8643], ["In", 0.6016, 0.276, 0.9778], ["O", 0.0814, 0.3962, 0.9286], ["O", 0.4723, 0.1536, 0.7827], ["O", 0.2406, 0.8089, 0.7579], ["O", 0.7685, 0.9912, 0.7946], ["In", 0.6528, 0.7352, 0.2199], ["Hf", 0.3893, 0.0697, 0.9201], ["O", 0.9145, 0.2206, 0.3208], ["In", 0.3625, 0.8501, 0.4353], ["In", 0.6497, 0.4531, 0.199], ["Hf", 0.8498, 0.0833, 0.9215], ["O", 0.2125, 0.2806, 0.7652], ["O", 0.1257, 0.8628, 0.0746], ["In", 0.1402, 0.5012, 0.0687], ["In", 0.0703, 0.9709, 0.4381], ["O", 0.4244, 0.6894, 0.3837], ["In", 0.6084, 0.0457, 0.4434], ["O", 0.7678, 0.4483, 0.5627], ["O", 0.1895, 0.2768, 0.4037], ["In", 0.255, 0.994, 0.6624], ["In", 0.9025, 0.3728, 0.9781], ["O", 0.9628, 0.9578, 0.9484], ["O", 0.9746, 0.7198, 0.916], ["O", 0.3145, 0.2214, 0.9788], ["In", 0.3503, 0.1769, 0.4136], ["Hf", 0.8634, 0.8075, 0.36], ["O", 0.457, 0.9129, 0.8711], ["O", 0.9442, 0.2772, 0.6068], ["Hf", 0.1664, 0.7583, 0.2182], ["O", 0.8928, 0.9299, 0.4794], ["O", 0.5294, 0.1127, 0.0296], ["In", 0.4342, 0.7893, 0.7402], ["Hf", 0.6117, 0.3529, 0.494], ["In", 0.1371, 0.2103, 0.9207], ["Hf", 0.3877, 0.3076, 0.7253], ["Hf", 0.4989, 0.0323, 0.1865], ["In", 0.8828, 0.3466, 0.4532], ["O", 0.5455, 0.8649, 0.1492], ["O", 0.4093, 0.9149, 0.6056], ["O", 0.0205, 0.4324, 0.3688], ["O", 0.0363, 0.6454, 0.1407], ["Hf", 0.3891, 0.527, 0.9141], ["O", 0.7915, 0.1037, 0.074], ["O", 0.1061, 0.1689, 0.0997], ["In", 0.3539, 0.3055, 0.1354], ["O", 0.7694, 0.5862, 0.1924], ["O", 0.2552, 0.6062, 0.5334], ["O", 0.1123, 0.0872, 0.3101], ["O", 0.2184, 0.0361, 0.8482], ["Hf", 0.0756, 0.258, 0.254], ["O", 0.4861, 0.3752, 0.8741], ["O", 0.4639, 0.68, 0.8979], ["O", 0.5865, 0.5252, 0.4418], ["O", 0.671, 0.9829, 0.5909], ["In", 0.1277, 0.2387, 0.5944], ["O", 0.3527, 0.9766, 0.0729], ["O", 0.4673, 0.3925, 0.5912], ["In", 0.8101, 0.3342, 0.716], ["O", 0.5271, 0.213, 0.4347], ["O", 0.1008, 0.0634, 0.5945], ["O", 0.8417, 0.4696, 0.8331], ["O", 0.8842, 0.6441, 0.4097], ["O", 0.3205, 0.1749, 0.5937], ["O", 0.0006, 0.8351, 0.7026]]}, "structure_after_r2scan": {"lattice_angstrom": [[11.682, 0.174, 0.19], [0.174, 11.429, -0.009], [0.19, -0.009, 11.288]], "sites_fractional": [["O", 0.7, 0.2397, 0.6145], ["In", 0.6989, 0.6303, 0.5274], ["O", 0.5304, 0.3303, 0.1548], ["O", 0.9761, 0.3978, 0.1505], ["Hf", 0.3829, 0.588, 0.2329], ["Hf", 0.1948, 0.4617, 0.411], ["Hf", 0.4269, 0.5593, 0.5173], ["In", 0.1551, 0.4732, 0.7688], ["In", 0.8295, 0.8925, 0.6578], ["In", 0.1399, 0.7243, 0.6196], ["O", 0.5431, 0.606, 0.1661], ["O", 0.3198, 0.7163, 0.1266], ["O", 0.7243, 0.2222, 0.8533], ["O", 0.1799, 0.4144, 0.5795], ["O", 0.7192, 0.3369, 0.3433], ["O", 0.364, 0.1524, 0.2326], ["O", 0.7753, 0.7168, 0.6683], ["In", 0.6428, 0.1037, 0.7261], ["O", 0.3685, 0.4566, 0.3651], ["O", 0.8138, 0.8261, 0.1924], ["O", 0.2184, 0.5756, 0.9209], ["O", 0.6491, 0.0688, 0.2707], ["O", 0.9569, 0.2172, 0.8861], ["In", 0.1991, 0.0176, 0.1596], ["O", 0.7461, 0.3409, 0.082], ["O", 0.1949, 0.3843, 0.2058], ["O", 0.5204, 0.6634, 0.6167], ["O", 0.3576, 0.4848, 0.0815], ["O", 0.0454, 0.5871, 0.6867], ["O", 0.0234, 0.8279, 0.3148], ["O", 0.4474, 0.9886, 0.3627], ["O", 0.1894, 0.8646, 0.5159], ["In", 0.8966, 0.6386, 0.7761], ["In", 0.9249, 0.5475, 0.2594], ["In", 0.9409, 0.8118, 0.0675], ["In", 0.4311, 0.8102, 0.0185], ["O", 0.3388, 0.4852, 0.7446], ["O", 0.6767, 0.8068, 0.3965], ["O", 0.2061, 0.607, 0.2947], ["In", 0.7713, 0.1978, 0.2256], ["O", 0.2477, 0.8863, 0.2846], ["In", 0.0939, 0.8492, 0.8633], ["In", 0.601, 0.2847, 0.9823], ["O", 0.0762, 0.401, 0.9293], ["O", 0.4758, 0.158, 0.7764], ["O", 0.2391, 0.8085, 0.755], ["O", 0.7712, 0.9944, 0.8007], ["In", 0.6511, 0.737, 0.2222], ["Hf", 0.3925, 0.0749, 0.9159], ["O", 0.9174, 0.2228, 0.329], ["In", 0.3533, 0.8461, 0.4272], ["In", 0.6461, 0.4536, 0.2122], ["Hf", 0.8542, 0.0862, 0.9233], ["O", 0.2127, 0.2877, 0.765], ["O", 0.1236, 0.8601, 0.0689], ["In", 0.1352, 0.501, 0.0701], ["In", 0.0628, 0.9742, 0.4433], ["O", 0.4297, 0.6878, 0.3765], ["In", 0.6054, 0.003, 0.442], ["O", 0.7588, 0.4495, 0.5691], ["O", 0.1912, 0.272, 0.3995], ["In", 0.2517, 0.9926, 0.6629], ["In", 0.9009, 0.3758, 0.9858], ["O", 0.9647, 0.9549, 0.9426], ["O", 0.9723, 0.7123, 0.9187], ["O", 0.3154, 0.2286, 0.976], ["In", 0.3637, 0.1727, 0.4161], ["Hf", 0.8567, 0.8133, 0.365], ["O", 0.4616, 0.9152, 0.8622], ["O", 0.9528, 0.2924, 0.614], ["Hf", 0.161, 0.7575, 0.2152], ["O", 0.8865, 0.9379, 0.4842], ["O", 0.5317, 0.1176, 0.0243], ["In", 0.4418, 0.7895, 0.7308], ["Hf", 0.6159, 0.3381, 0.4966], ["In", 0.1387, 0.2134, 0.919], ["Hf", 0.3854, 0.3073, 0.7218], ["Hf", 0.5056, 0.0353, 0.1825], ["In", 0.8829, 0.3522, 0.4599], ["O", 0.5506, 0.8659, 0.1396], ["O", 0.4048, 0.9084, 0.5963], ["O", 0.0203, 0.4401, 0.3764], ["O", 0.0316, 0.6464, 0.1469], ["Hf", 0.3876, 0.53, 0.9085], ["O", 0.8055, 0.0952, 0.084], ["O", 0.1112, 0.1709, 0.0991], ["In", 0.3538, 0.3083, 0.1368], ["O", 0.7641, 0.584, 0.2001], ["O", 0.2603, 0.6116, 0.5269], ["O", 0.1051, 0.0832, 0.3067], ["O", 0.2298, 0.0464, 0.8467], ["Hf", 0.075, 0.2571, 0.2566], ["O", 0.486, 0.3785, 0.8702], ["O", 0.4621, 0.6806, 0.8869], ["O", 0.5889, 0.5161, 0.4299], ["O", 0.663, 0.9696, 0.6031], ["In", 0.1309, 0.2431, 0.5931], ["O", 0.3572, 0.9807, 0.0719], ["O", 0.4679, 0.3876, 0.5849], ["In", 0.8105, 0.3371, 0.7233], ["O", 0.5375, 0.1917, 0.4536], ["O", 0.0995, 0.0684, 0.599], ["O", 0.839, 0.4733, 0.8405], ["O", 0.8632, 0.6492, 0.4166], ["O", 0.3186, 0.1735, 0.5948], ["O", 0.9977, 0.8296, 0.6998]]}, "run_times": ["r²SCAN and HSE06 on the channel's crystal in our DFT code (8 atoms): 8 s on 16 vCPUs (Intel Xeon).", "melt, quench and vibrations of the glass with PET-MAD, 6 runs (106 atoms): 1,119 to 2,034 s each on 4 vCPUs (AMD EPYC, Intel Xeon).", "r²SCAN relaxation of the glass in our DFT code, 6 runs (106 atoms): 276 to 663 s each on 16 vCPUs (AMD EPYC, Intel Xeon).", "levels of the glass in our DFT code, once with HSE06 and twice with dielectric-dependent PBE0, 6 runs (106 atoms): 383 to 657 s each on 16 vCPUs (AMD EPYC, Intel Xeon).", "melt and quench of the insulator on the channel with PET-MAD, 10 runs (286 atoms): 1,077 to 3,033 s each on 16 vCPUs (AMD EPYC).", "r²SCAN relaxation of the stack in our DFT code, 10 runs (382 atoms): 238 to 387 s each on 16 vCPUs (AMD EPYC, Intel Xeon)."]}